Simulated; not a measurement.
{"series": "Core levels of the methylsilanes, as free molecules", "what_changes": "the number of methyl groups", "about": "These values are gathered from the members' own records, and the series may have further members that aren't given here. A pair of members is compared in the methods that have both. The methods disagree on it if two put it in opposite orders, each by more than any stated margin, and it's otherwise too close to tell if one is within that margin. Signs are counted likewise. A percentage is null where the mean size is within the margin. Agreement between methods doesn't show that they're right.", "quantities": [{"quantity": "Si 2p3/2 binding energy from the vacuum level, in eV", "methods_and_checks": ["Plane-wave PAW DFT in VASP 6.6.1, as the difference of total energies with and without a core hole, corrected on a surface for the hole's periodic images. Each functional takes the same structure, which r²SCAN+rVV10 in our DFT code relaxed, mostly from a learned potential's proposal. Each element's binding energies are tied to one measured line, so the functionals' agreement on their size shows little, and it's their changes between members that test them. The runs have a frozen core, and on our test molecules r²SCAN's 2p shifts of Al, Si, P and S were on average 6 to 7% larger than all-electron PySCF's, by up to 0.6 eV, and some metals' were off by as large a share or more. A small shift whose initial- and final-state parts nearly cancel can be off by a larger one. A member with unlike atoms of an element gives the sort that its note names. Unless the quantity names an element, that atom can be of another element from one member to the next, as the one that binds comes first. Outside metals each face has its own zero, its vacuum level, so a change of binding energy between faces includes that of their potentials, and spectra wouldn't show it as it stands. Members can differ in their site and coverage, and their own records have the known errors."], "members": [{"member": "SiH4", "note": "2p3/2 of Si bonded to 4 H", "r²SCAN": 107.1, "HSE06": 107.1, "RPBE": 107.1, "PBEsol": 107.1}, {"member": "SiH3Me", "note": "2p3/2 of Si bonded to 3 H and C", "r²SCAN": 106.65, "HSE06": 106.66, "RPBE": 106.63, "PBEsol": 106.66}, {"member": "SiH2Me2", "note": "2p3/2 of Si bonded to 2 H and 2 C", "r²SCAN": 106.28, "HSE06": 106.29, "RPBE": 106.24, "PBEsol": 106.29}, {"member": "SiHMe3", "note": "2p3/2 of Si bonded to H and 3 C", "r²SCAN": 105.97, "HSE06": 105.98, "RPBE": 105.92, "PBEsol": 105.99}, {"member": "SiMe4", "note": "2p3/2 of Si bonded to 4 C", "r²SCAN": 105.7, "HSE06": 105.72, "RPBE": 105.65, "PBEsol": 105.74}], "agreement": {"margin": 0.1, "all methods": {"on_each_member's_sign": {"agree": 5, "disagree": 0}, "on_each_pair's_order": {"agree": 10, "disagree": 0}}, "HSE06 against r²SCAN": {"on_each_member's_sign": {"agree": 5, "disagree": 0}, "on_each_pair's_order": {"agree": 10, "disagree": 0}, "mean_difference": 0.01, "mean_absolute_difference_as_percent_of_the_mean_size": 0.0, "mean_absolute_difference_in_changes_between_members_as_percent_of_their_mean_size": 1.1}, "RPBE against r²SCAN": {"on_each_member's_sign": {"agree": 5, "disagree": 0}, "on_each_pair's_order": {"agree": 10, "disagree": 0}, "mean_difference": -0.032, "mean_absolute_difference_as_percent_of_the_mean_size": 0.0, "mean_absolute_difference_in_changes_between_members_as_percent_of_their_mean_size": 3.7}, "PBEsol against r²SCAN": {"on_each_member's_sign": {"agree": 5, "disagree": 0}, "on_each_pair's_order": {"agree": 10, "disagree": 0}, "mean_difference": 0.016, "mean_absolute_difference_as_percent_of_the_mean_size": 0.0, "mean_absolute_difference_in_changes_between_members_as_percent_of_their_mean_size": 2.6}}}, {"quantity": "C 1s binding energy from the vacuum level, in eV", "methods_and_checks": ["Plane-wave PAW DFT in VASP 6.6.1, as the difference of total energies with and without a core hole, corrected on a surface for the hole's periodic images. Each functional takes the same structure, which r²SCAN+rVV10 in our DFT code relaxed, mostly from a learned potential's proposal. Each element's binding energies are tied to one measured line, so the functionals' agreement on their size shows little, and it's their changes between members that test them. The runs have a frozen core, and on our test molecules r²SCAN's 2p shifts of Al, Si, P and S were on average 6 to 7% larger than all-electron PySCF's, by up to 0.6 eV, and some metals' were off by as large a share or more. A small shift whose initial- and final-state parts nearly cancel can be off by a larger one. A member with unlike atoms of an element gives the sort that its note names. Unless the quantity names an element, that atom can be of another element from one member to the next, as the one that binds comes first. Outside metals each face has its own zero, its vacuum level, so a change of binding energy between faces includes that of their potentials, and spectra wouldn't show it as it stands. Members can differ in their site and coverage, and their own records have the known errors."], "members": [{"member": "SiH3Me", "note": "1s of C bonded to 3 H and Si", "r²SCAN": 290.42, "HSE06": 290.43, "RPBE": 290.41, "PBEsol": 290.49}, {"member": "SiH2Me2", "note": "1s of C bonded to 3 H and Si", "r²SCAN": 290.15, "HSE06": 290.16, "RPBE": 290.13, "PBEsol": 290.21}, {"member": "SiHMe3", "note": "1s of C bonded to 3 H and Si", "r²SCAN": 289.92, "HSE06": 289.94, "RPBE": 289.91, "PBEsol": 289.98}, {"member": "SiMe4", "note": "1s of C bonded to 3 H and Si", "r²SCAN": 289.74, "HSE06": 289.75, "RPBE": 289.72, "PBEsol": 289.8}], "agreement": {"margin": 0.1, "all methods": {"on_each_member's_sign": {"agree": 4, "disagree": 0}, "on_each_pair's_order": {"agree": 6, "disagree": 0}}, "HSE06 against r²SCAN": {"on_each_member's_sign": {"agree": 4, "disagree": 0}, "on_each_pair's_order": {"agree": 6, "disagree": 0}, "mean_difference": 0.0125, "mean_absolute_difference_as_percent_of_the_mean_size": 0.0, "mean_absolute_difference_in_changes_between_members_as_percent_of_their_mean_size": 1.3}, "RPBE against r²SCAN": {"on_each_member's_sign": {"agree": 4, "disagree": 0}, "on_each_pair's_order": {"agree": 6, "disagree": 0}, "mean_difference": -0.015, "mean_absolute_difference_as_percent_of_the_mean_size": 0.0, "mean_absolute_difference_in_changes_between_members_as_percent_of_their_mean_size": 1.8}, "PBEsol against r²SCAN": {"on_each_member's_sign": {"agree": 4, "disagree": 0}, "on_each_pair's_order": {"agree": 6, "disagree": 0}, "mean_difference": 0.0625, "mean_absolute_difference_as_percent_of_the_mean_size": 0.0, "mean_absolute_difference_in_changes_between_members_as_percent_of_their_mean_size": 1.3}}}]}